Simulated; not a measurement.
{"formula": "Cs3Cr2Se4", "space_group": "C2/c", "property": "orbital make-up of the electronic states", "method": {"name": "r²SCAN+rVV10, with Löwdin's projections of the states", "program": "our DFT code", "known_error": "In our tests on 61 crystals, our DFT code and VASP agreed within 0.05 eV on a centre and 1 point on a share nine times in ten, but another choice of orbitals often changes a share by 10 to 60% of itself, and typically moves a centre by 0.1 eV, or by 0.3 for an early metal's d and 0.7 for a metal's p."}, "notes": ["Our DFT code projects the states on free atoms' orbitals, made orthogonal by Löwdin's method, and our own script averages over energy, so counts and shares are approximate.", "A shell's centre is the mean energy of the middle 80% of its filled states, over all its element's atoms, and its marks are the means around their 10% and 90% points. Its count includes its share of the bonds, so a formally empty shell has one too.", "Energies are from the Fermi level, and states are counted down to −17 eV. A shell may have gaps between its marks, so its centre is a mean and needn't be a level. Weight in a distant band can pull a mark far out, and the centre too.", "Densities of states are of both spins, and are converged to about 5%, except beside narrow peaks and in dips. Those at the Fermi level are averaged over about 0.1 eV, so beside a steep edge they take in its tail.", "The empty d shell of Cs isn't projected on, though those of Ca, Sr and Ba are. So the other atoms' figures take in part of that weight, and can read up to about a fifth higher than they would beside one of those three.", "The rest of the states lies in shells that aren't named, such as most elements' outer s, or in no orbital, as between the atoms. Most metals' empty p shells aren't projected on, so their neighbours' counts and shares take in part of that weight.", "These states are calculated without spin–orbit coupling, which would split Cs 5p and Se 4p.", "The remaining notes are on the crystal's structure and ground state.", "r²SCAN+rVV10 can give a metal moments that are too large, or that the real one lacks, and can choose the wrong order."], "caution": "The crystal's structure or ground state is in some doubt; see the notes after the results.", "structure": {"cell": {"a": 13.455, "b": 7.326, "c": 12.264, "beta": 91.75}, "sites": [["Cs", "4e", 0, 0.0734, 0.25], ["Cs", "8f", 0.1166, 0.3419, 0.5537], ["Cr", "8f", 0.2451, 0.2959, 0.8667], ["Se", "8f", 0.1287, 0.1437, 0.9865], ["Se", "8f", 0.2076, 0.408, 0.2821]], "relaxed_in": "r²SCAN+rVV10", "starting_structure": "a calculated one from the Alexandria database"}, "values": {"filled_shells": {"Cs 5p": {"electrons_per_atom": 6.0, "centre_eV": -9.42, "lower_mark_eV": -9.7, "upper_mark_eV": -9.1}, "Cr 3d": {"electrons_per_atom": 4.8, "centre_eV": -2.26, "lower_mark_eV": -4.2, "upper_mark_eV": -0.6}, "Se 4p": {"electrons_per_atom": 5.0, "centre_eV": -2.94, "lower_mark_eV": -4.3, "upper_mark_eV": -1.5}}, "states_at_the_fermi_level_per_eV_per_atom": 0.23, "mean_states_per_eV_per_atom_in_ranges_from_the_fermi_level": {"−1.5 to 0 eV": 0.38, "−0.3 to 0 eV": 0.2, "0 to 0.3 eV": 0.34, "0 to 1.5 eV": 0.22}, "shares_at_the_fermi_level_percent": {"Cr 3d": 50, "Se 4p": 41, "the rest": 9}, "states_at_the_fermi_level_per_eV_per_atom_of_its_element": {"Cr 3d": 0.51, "Se 4p": 0.21}}, "ground_state": {"method": "r²SCAN+rVV10", "program": "our DFT code", "energy_above_hull_meV_per_atom": 31, "magnetic_order": "ferromagnetic", "kind_of_order_is_decided_in_this_method": false}, "notes_on_the_results": {"notes": ["Within 1.5 eV of the Fermi level the density of states, per eV and atom and averaged over about 0.1 eV, is highest (0.62) at −0.90 eV. It stays above half of that from −1.13 to −0.38 eV. Within 1.5 eV of the Fermi level it is lowest (0.004) at +1.30 eV.", "The remaining notes are on the crystal's structure and ground state.", "The magnetic order is undecided, since the lowest states are too close to rank with confidence."]}, "run_times": {"this_property": ["Our DFT code, r²SCAN+rVV10 single point with density of states (18 atoms, 108 k-points, 600-point k-mesh for the density of states, spin-polarised): 9.6 min on 16 vCPUs (Intel Xeon)."]}}